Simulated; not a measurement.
{"material": "amorphous SiO₂/largely crystalline HfO₂ with an oxide layer of Pr", "family": "dipole layers between amorphous silica and largely crystalline hafnia", "design": {"dopant": "Pr", "codopant": null, "share": 50}, "added_cations_1e14_per_cm2": {"Pr": 7.26}, "method": "Learned potentials made this structure. NEP89 quenched the two films, and PET-MAD relaxed them, and then, with every mass set to 25 u, melted the middle of the stack at 5000 K, held it at 3200 K for 4.5 ps, cooled it to 1400 K in 9 ps and then to 100 K, and relaxed it. r²SCAN in our DFT code at 500 eV (PAW, Γ point, dipole correction) then relaxed it for up to 12 steps, towards 0.12 eV/Å. Atoms tagged 0 stayed where the potentials put them, and those tagged 2 moved as one body. The undoped stacks' and crystalline oxides' values were calculated beforehand in our DFT code, with the same PAW files. A threshold shift is the vacuum step of a blank, which is the same stack with a layer of HfO₂, less this stack's. The learned potential is poor for open 4f shells, so it melted La in place of Pr, and only the DFT relaxation tells the two apart. There Pr is trivalent, with its 4f electrons held in the core, so their levels are left out of the gap.", "check_against_measurements": "This method missed its check: for six elements, differences between mean shifts were 0.32 V off, where 0.25 was allowed and predicting no change gives 0.44. That supports a large change's direction, and not its size. The other quantities are unchecked. No measured shift was compared for Pr.", "limits": "There is no silicon channel, gate metal or fixed charge, and the layer was put at the interface by hand. The potentials have no explicit long-range electrostatics. PET-MAD's energies favour large dipoles more than r²SCAN's do, so it probably exaggerates differences between layers. The slab's free faces can set its gap. The melt's height is fixed by an assumed volume for each oxide, which the added thickness mostly repeats.", "note": "This is one small glass. Its step scatters from glass to glass by 0.6 to 1.2 V, depending on the layer, so only the mean of many is a prediction. A state's shares are as our DFT code divides it among the atoms, and another division would give other shares.", "caution": "Some of these results are doubtful; see the notes after them.", "zero_of_the_shifts": "The blank only adds HfO₂ to HfO₂, which should shift nothing, yet its vacuum step lies 0.26 ± 0.05 V from that of the stack with no layer, for an unknown cause. So the zero of these shifts is unsure by about that much, and those from the blank were mostly more negative than the measured ones.", "threshold_shift_of_all_cells_V": {"mean": -0.682, "standard_error": 0.071, "cells": 128, "mean_from_the_stack_with_no_layer": -0.417}, "r2SCAN": {"vacuum_step_hafnia_less_silica_eV": -1.483, "slab_gap_eV": 3.667, "highest_filled_state_shares": {"O": 0.95, "Si": 0.04, "Hf": 0.0, "Pr": 0.01}, "lowest_empty_state_shares": {"O": 0.39, "Si": 0.0, "Hf": 0.61, "Pr": 0.0}, "threshold_shift_V": 0.507, "largest_force_left_eV_per_angstrom": 0.066, "dopants": {"Pr": {"effective_coordination_number": 5.4, "oxygen_bond_angstrom": 2.405, "share_of_its_oxygens_on_Si": 0.52, "share_of_its_oxygens_on_Hf": 0.52}}, "Si_O_Si_bridges": 41, "oxygens_on_one_Si": 14, "O_O_bonds": 0}, "structure_from_the_learned_potentials": {"cell_angstrom": [10.5, 10.5, 30.0], "elements": "O O O O O O Si O Si Si Si O O O O O Si Si Si O O O O O O Si Si Si O O O Si O O O O Si O O O O Si O O O O Si Si O O Si Si O O Si O O O O O Si Si Si Si O O O Si O O O Si O O Hf O O Hf O Hf O O O Hf O Hf O O O O Hf O Hf Hf Hf Hf O O O O O O Hf O O O Hf O Hf O O O O Hf O O Hf Hf O O O Hf O O Hf O Hf O O O Hf Hf O O O Hf Hf O O O O Hf O O Pr O Pr O O O Pr O O O O Pr Pr O O Pr O Pr Pr O", "tags": "10111001101101000101001001100010000101111001000010001111001111100101010121112212222122111221211121121122211112112222121221122112211122122111222111111111111111111111", "positions_angstrom": [[6.211, 5.576, 9.775], [5.072, 6.774, 6.754], [4.614, 2.037, 12.378], [10.031, 3.082, 12.004], [9.737, 6.312, 12.561], [7.881, 7.636, 6.417], [1.552, 8.604, 6.759], [8.804, 9.671, 12.026], [4.555, 5.468, 9.958], [4.148, 9.952, 6.592], [7.363, 9.675, 11.244], [6.945, 8.059, 11.137], [2.979, 3.093, 6.661], [4.288, 4.428, 11.183], [3.766, 5.393, 8.484], [9.77, 1.144, 8.848], [4.413, 2.364, 6.892], [7.51, 10.133, 17.466], [8.202, 1.289, 9.252], [4.54, 7.107, 10.378], [1.189, 4.68, 8.243], [5.832, 3.13, 6.584], [3.829, 10.022, 13.01], [2.469, 7.542, 7.624], [9.342, 5.638, 5.696], [0.598, 6.886, 11.929], [4.581, 0.468, 11.997], [9.357, 4.074, 6.142], [6.7, 7.83, 8.608], [0.802, 9.751, 7.623], [0.888, 6.605, 10.319], [0.252, 5.694, 9.104], [4.373, 0.968, 6.044], [9.897, 6.681, 8.103], [2.63, 5.498, 6.161], [7.88, 4.599, 11.804], [3.447, 0.871, 9.046], [8.105, 2.525, 10.259], [0.479, 9.994, 10.276], [0.571, 2.869, 14.422], [1.748, 6.351, 12.929], [7.42, 2.819, 6.864], [1.883, 1.278, 8.862], [4.64, 6.328, 14.408], [0.444, 3.66, 6.054], [4.423, 2.023, 8.481], [1.805, 4.212, 6.786], [0.62, 0.262, 8.862], [6.179, 10.485, 18.341], [3.784, 10.035, 8.184], [9.432, 7.019, 6.563], [6.34, 7.835, 7.031], [8.719, 1.738, 13.977], [9.761, 4.67, 9.9], [6.151, 7.212, 9.975], [0.643, 8.528, 12.274], [8.34, 2.939, 5.456], [7.462, 1.465, 7.798], [3.69, 8.558, 16.233], [3.858, 0.459, 10.539], [4.624, 3.621, 12.635], [8.936, 3.776, 10.971], [3.833, 5.06, 14.982], [3.541, 6.37, 7.209], [8.438, 3.956, 7.54], [7.628, 10.384, 9.823], [2.795, 9.296, 5.886], [10.144, 2.109, 13.313], [5.598, 9.187, 6.466], [0.272, 0.638, 12.768], [0.24, 7.899, 6.02], [10.444, 9.892, 11.78], [7.653, 3.118, 22.526], [0.844, 6.922, 19.275], [2.542, 6.441, 20.371], [3.17, 8.331, 20.893], [7.652, 10.12, 22.526], [3.814, 1.365, 23.023], [7.283, 8.592, 17.029], [1.148, 6.614, 24.118], [7.696, 1.367, 24.483], [10.18, 6.616, 22.724], [10.18, 3.116, 22.726], [7.396, 3.102, 20.267], [2.443, 4.864, 24.494], [1.149, 3.114, 24.118], [9.953, 5.363, 17.098], [9.874, 8.309, 17.082], [8.795, 1.305, 20.815], [7.696, 4.866, 24.481], [6.403, 3.113, 24.112], [6.429, 6.056, 17.439], [9.066, 4.865, 23.01], [2.284, 3.234, 20.4], [5.134, 4.71, 18.224], [7.348, 10.196, 20.447], [0.002, 1.364, 24.539], [0.815, 9.798, 19.288], [6.17, 2.909, 18.407], [5.256, 1.363, 24.544], [3.59, 1.326, 17.051], [3.837, 6.231, 18.781], [1.149, 10.113, 24.119], [0.002, 4.866, 24.54], [2.402, 6.618, 22.537], [3.588, 3.267, 18.809], [10.13, 4.946, 19.128], [8.803, 4.897, 20.848], [4.666, 1.431, 18.828], [10.179, 10.114, 22.727], [3.638, 10.076, 18.95], [3.613, 1.428, 20.777], [4.927, 10.114, 22.731], [6.403, 6.613, 24.112], [2.443, 1.368, 24.495], [5.256, 8.363, 24.544], [8.327, 6.587, 16.697], [9.066, 1.365, 23.011], [0.451, 1.173, 17.237], [2.401, 3.119, 22.535], [7.654, 6.618, 22.525], [7.394, 6.613, 20.474], [6.322, 4.94, 20.049], [2.444, 8.367, 24.492], [3.815, 8.364, 23.021], [8.879, 8.44, 20.858], [9.961, 8.33, 19.038], [5.256, 4.864, 24.543], [7.695, 8.366, 24.48], [0.91, 3.313, 18.697], [2.392, 10.234, 20.477], [10.212, 1.516, 19.053], [0.002, 8.363, 24.54], [4.927, 3.114, 22.731], [8.905, 3.144, 18.929], [6.403, 10.113, 24.113], [9.067, 8.364, 23.01], [8.654, 6.636, 18.903], [6.241, 1.378, 20.489], [6.38, 8.341, 20.179], [4.927, 6.613, 22.729], [3.814, 4.864, 23.022], [2.401, 10.12, 22.536], [3.6, 4.803, 20.986], [7.139, 2.842, 15.251], [1.106, 4.884, 20.594], [5.052, 8.168, 17.937], [7.881, 0.608, 16.276], [5.994, 3.934, 13.445], [6.17, 10.458, 11.964], [0.209, 5.247, 14.516], [3.49, 3.983, 13.748], [2.316, 5.274, 15.589], [1.117, 1.49, 20.486], [8.636, 10.233, 18.731], [2.082, 2.948, 16.623], [3.024, 8.171, 13.994], [1.13, 9.253, 15.01], [8.057, 4.885, 15.252], [9.452, 9.561, 14.966], [8.555, 7.41, 14.864], [7.24, 6.049, 13.286], [2.011, 9.873, 16.998], [4.582, 4.243, 16.236]]}, "structure_after_r2SCAN": {"cell_angstrom": [10.5, 10.5, 30.0], "elements": "O O O O O O Si O Si Si Si O O O O O Si Si Si O O O O O O Si Si Si O O O Si O O O O Si O O O O Si O O O O Si Si O O Si Si O O Si O O O O O Si Si Si Si O O O Si O O O Si O O Hf O O Hf O Hf O O O Hf O Hf O O O O Hf O Hf Hf Hf Hf O O O O O O Hf O O O Hf O Hf O O O O Hf O O Hf Hf O O O Hf O O Hf O Hf O O O Hf Hf O O O Hf Hf O O O O Hf O O Pr O Pr O O O Pr O O O O Pr Pr O O Pr O Pr Pr O", "tags": "10111001101101000101001001100010000101111001000010001111001111100101010121112212222122111221211121121122211112112222121221122112211122122111222111111111111111111111", "positions_angstrom": [[6.246, 5.506, 9.598], [5.072, 6.774, 6.754], [4.73, 1.942, 12.353], [9.974, 3.158, 11.973], [9.678, 6.35, 12.492], [7.881, 7.636, 6.417], [1.552, 8.604, 6.759], [8.831, 9.641, 12.014], [4.615, 5.395, 9.904], [4.148, 9.952, 6.592], [7.406, 9.591, 11.196], [7.055, 7.953, 11.096], [2.979, 3.093, 6.661], [4.354, 4.306, 11.072], [3.766, 5.393, 8.484], [9.77, 1.144, 8.848], [4.413, 2.364, 6.892], [7.364, 10.133, 17.218], [8.202, 1.289, 9.252], [4.642, 7.0, 10.444], [1.189, 4.68, 8.243], [5.832, 3.13, 6.584], [3.828, 9.978, 12.978], [2.469, 7.542, 7.624], [9.342, 5.638, 5.696], [0.559, 6.882, 11.885], [4.606, 0.384, 11.964], [9.357, 4.074, 6.142], [6.7, 7.83, 8.608], [0.802, 9.751, 7.623], [0.882, 6.618, 10.288], [0.252, 5.694, 9.104], [4.373, 0.968, 6.044], [9.897, 6.681, 8.103], [2.63, 5.498, 6.161], [7.792, 4.681, 11.637], [3.447, 0.871, 9.046], [8.079, 2.517, 10.253], [0.487, 9.968, 10.249], [0.546, 2.913, 14.324], [1.697, 6.302, 12.865], [7.42, 2.819, 6.864], [1.883, 1.278, 8.862], [4.598, 6.291, 14.167], [0.444, 3.66, 6.054], [4.423, 2.023, 8.481], [1.805, 4.212, 6.786], [0.62, 0.262, 8.862], [6.046, 10.488, 18.097], [3.784, 10.035, 8.184], [9.432, 7.019, 6.563], [6.34, 7.835, 7.031], [8.696, 1.754, 13.899], [9.76, 4.653, 9.853], [6.224, 7.116, 9.945], [0.681, 8.52, 12.217], [8.34, 2.939, 5.456], [7.462, 1.465, 7.798], [3.582, 8.536, 16.024], [3.856, 0.437, 10.525], [4.664, 3.531, 12.532], [8.881, 3.814, 10.918], [3.801, 5.022, 14.765], [3.541, 6.37, 7.209], [8.438, 3.956, 7.54], [7.67, 10.353, 9.805], [2.795, 9.296, 5.886], [10.106, 2.142, 13.236], [5.598, 9.187, 6.466], [0.253, 0.679, 12.692], [0.24, 7.899, 6.02], [10.471, 9.886, 11.752], [7.513, 3.134, 22.205], [0.733, 6.956, 18.992], [2.418, 6.466, 20.06], [3.056, 8.347, 20.583], [7.512, 10.135, 22.205], [3.674, 1.38, 22.702], [7.119, 8.598, 16.805], [1.009, 6.63, 23.797], [7.556, 1.382, 24.162], [10.041, 6.632, 22.403], [10.04, 3.131, 22.405], [7.293, 3.099, 19.952], [2.303, 4.88, 24.173], [1.009, 3.13, 23.798], [9.922, 5.459, 16.812], [9.705, 8.348, 16.819], [8.674, 1.332, 20.492], [7.556, 4.882, 24.16], [6.263, 3.129, 23.792], [6.321, 6.108, 17.255], [8.926, 4.881, 22.689], [2.161, 3.25, 20.079], [5.025, 4.74, 17.984], [7.209, 10.212, 20.15], [-0.137, 1.38, 24.218], [0.714, 9.808, 18.961], [6.077, 2.912, 18.092], [5.116, 1.379, 24.223], [3.512, 1.3, 16.754], [3.732, 6.264, 18.498], [1.009, 10.129, 23.798], [-0.138, 4.881, 24.219], [2.262, 6.633, 22.216], [3.481, 3.282, 18.497], [10.035, 4.976, 18.818], [8.687, 4.908, 20.534], [4.545, 1.448, 18.524], [10.039, 10.13, 22.406], [3.536, 10.078, 18.666], [3.486, 1.449, 20.467], [4.787, 10.13, 22.41], [6.263, 6.629, 23.791], [2.304, 1.383, 24.174], [5.116, 8.379, 24.223], [8.203, 6.655, 16.44], [8.926, 1.38, 22.69], [0.324, 1.188, 16.906], [2.261, 3.134, 22.214], [7.514, 6.634, 22.204], [7.271, 6.606, 20.156], [6.201, 4.922, 19.787], [2.304, 8.382, 24.171], [3.675, 8.38, 22.7], [8.754, 8.458, 20.556], [9.842, 8.354, 18.761], [5.116, 4.88, 24.222], [7.555, 8.381, 24.159], [0.803, 3.334, 18.379], [2.273, 10.251, 20.163], [10.097, 1.542, 18.712], [-0.138, 8.379, 24.22], [4.787, 3.13, 22.41], [8.791, 3.168, 18.587], [6.263, 10.129, 23.792], [8.927, 8.38, 22.689], [8.562, 6.644, 18.618], [6.117, 1.403, 20.209], [6.259, 8.343, 19.913], [4.788, 6.629, 22.408], [3.674, 4.88, 22.701], [2.261, 10.136, 22.215], [3.472, 4.816, 20.666], [7.06, 2.88, 15.175], [0.985, 4.899, 20.285], [4.939, 8.186, 17.733], [7.709, 0.616, 16.034], [5.995, 3.914, 13.361], [6.168, 10.302, 11.909], [0.124, 5.261, 14.412], [3.472, 3.9, 13.579], [2.305, 5.239, 15.414], [1.001, 1.506, 20.146], [8.513, 10.245, 18.445], [2.012, 2.952, 16.346], [2.933, 8.125, 13.869], [1.029, 9.207, 14.81], [8.018, 4.962, 15.086], [9.33, 9.638, 14.777], [8.327, 7.538, 14.634], [7.112, 6.087, 13.18], [1.92, 9.903, 16.745], [4.594, 4.219, 15.995]]}, "notes_on_the_results": {"known_limit": "Where our DFT code holds a lanthanide's 4f shell in the core, it uses pslibrary's PAW files with an added f projector. That projector was set by agreement with VASP, so a repeat in VASP isn't wholly independent. "}, "run_times": ["melt and quench of 2 cells with the learned potential PET-MAD, 64 runs (164 atoms): 1,977 to 4,476 s each on 4 vCPUs (AMD EPYC, Intel Xeon).", "r²SCAN relaxation in our DFT code, 128 runs (164 atoms): 141 to 1,120 s each on 16 vCPUs (AMD EPYC, Intel Xeon).", "HSE06 single point in our DFT code, 4 runs (164 atoms): 504 to 854 s each on 16 vCPUs (AMD EPYC, Intel Xeon)."]}